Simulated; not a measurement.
{"formula": "LaScRuO6", "space_group": "P312", "property": "electric field gradients and quadrupole couplings", "method": {"name": "r²SCAN", "program": "dft", "known_error": "In our tests on 74 crystals, none a known magnet or with a U, 83 quadrupole couplings lay typically 10% from the measured ones, but small ones can be far off, and in four salts with nearly degenerate d orbitals Fe's Mössbauer splittings were mostly 1.6 to 3 times too large."}, "notes": ["The gradients are for atoms at rest. Vzz is the tensor's principal value of largest size. A coupling is the size of eQVzz/h, for the isotope's tabulated quadrupole moment Q (Stone, IAEA, INDC(NDS)-0833, 2021).", "The gradients are those of the magnetic state, whose order, uneven filling of the orbitals or slight distortion can give a site a gradient or an asymmetry that the structure's symmetry forbids. Where it makes a site's atoms differ, the largest is given. An NQR line leaves out the hyperfine field of that order, which would split it.", "The remaining notes are on the crystal's structure and ground state.", "Without a U, r²SCAN can turn an insulating oxide or halide with moments into a metal.", "r²SCAN can give a metal moments that are too large, or that the real one lacks, and can choose the wrong order."], "caution": "Some of these results are doubtful; see the notes after them.", "values": {"sites": {"La": {"Vzz_1e21_V_per_m2": -7.06, "asymmetry": 0.0, "isotope": "139La", "quadrupole_coupling_size_MHz": 35.2, "highest_NQR_line_MHz": 7.53}, "Sc": {"Vzz_1e21_V_per_m2": 1.27, "asymmetry": 0.0, "Vzz_axis": "along c", "isotope": "45Sc", "quadrupole_coupling_size_MHz": 6.77, "highest_NQR_line_MHz": 1.45}, "Ru": {"Vzz_1e21_V_per_m2": 1.97, "asymmetry": 0.0, "isotope": "101Ru", "quadrupole_coupling_size_MHz": 21.9, "highest_NQR_line_MHz": 6.57}, "O": {"Vzz_1e21_V_per_m2": 4.71, "asymmetry": 0.48, "isotope": "17O", "quadrupole_coupling_size_MHz": 2.92, "highest_NQR_line_MHz": 0.84}}}, "structure": {"cell": {"a": 5.275, "c": 5.131}, "sites": [["La", "1a", 0, 0, 0], ["Sc", "1d", "1/3", "2/3", 0.5], ["Ru", "1f", "2/3", "1/3", 0.5], ["O", "6l", 0.3784, 0.0246, 0.7118]], "relaxed_in": "r²SCAN", "starting_structure": "a calculated one from the Alexandria database"}, "ground_state": {"method": "r²SCAN", "program": "dft", "energy_above_hull_meV_per_atom": 78, "magnetic_order": "ferromagnetic"}, "notes_on_the_results": {"notes": ["At La, Ru and O, a coarser mesh of k-points may change the gradient by up to a quarter, or by 0.04 × 10²¹ V/m² where it is small.", "The remaining notes are on the crystal's structure and ground state.", "The Ru ions lie on a symmetry axis and, by a rough count from the net moment, may have their d level partly filled. Uniform strains that split it led to no clearly lower state, but no run started from a Jahn–Teller distortion that alternates from ion to ion. So r²SCAN could have missed a gap that needs such a distortion, or an order of the orbitals or charges.", "The ground state leaves out spin–orbit coupling, which is strong on Ru, and can change or remove the moments, and with them the order and any gap."]}, "run_times": {"this_property": ["r²SCAN single point with electric field gradients, 2 runs (9 atoms, spin-polarised): 57 s (1,872 k-points) and 1.7 min (16×16×16 k-mesh) on 16 vCPUs (AMD EPYC)."]}}